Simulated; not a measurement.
{"formula": "InGaO3", "space_group": "P6_3/mmc", "property": "an insulator's quasiparticle gap, as photoemission measures it", "method": {"name": "G₀W₀, starting from the crystal as relaxed in r²SCAN", "program": "dft", "settings": {"start": "r²SCAN"}, "as_run": ["G₀W₀ from r²SCAN, by the DFT code, on the structure that r²SCAN relaxed in the DFT code, with the screening's full dependence on frequency and without spin–orbit coupling or phonons."], "by_quantity": ["band gap, least direct gap: G₀W₀ from r²SCAN"], "in_general": "One step of many-body perturbation theory corrects a starting functional's band edges for screened exchange and correlation. Excitons, phonons and spin–orbit coupling, which usually lower absorption edges, are left out. Started from r²SCAN it averaged 0.1 eV above 24 simple solids' measured gaps, and started from HSE06 0.3, scattering by 0.2. From r²SCAN, shallow filled d levels left gaps too narrow, by 1.4 eV in CuCl and 0.5 in ZnO, probably partly because our basis is incomplete. The DFT code calculates the quasiparticle levels. Our own scripts extrapolate them in plane waves and k-points, interpolate the corrections onto the crystal's denser bands, and for heavy atoms may estimate spin–orbit coupling from its effect in r²SCAN."}, "notes": ["G₀W₀ from r²SCAN, by the DFT code, on the structure that r²SCAN relaxed in the DFT code, with the screening's full dependence on frequency and without spin–orbit coupling or phonons."], "caution": "Some of these results are doubtful; see the notes after them.", "values": {"band_gap_by_G₀W₀_from_r²SCAN_in_eV": 3.65, "least_direct_gap_by_G₀W₀_from_r²SCAN_in_eV": 3.94, "excess_of_the_least_direct_gap_over_the_band_gap_by_G₀W₀_from_r²SCAN_in_eV": 0.29}, "structure": {"cell": {"a": 3.321, "c": 12.045}, "sites": [["In", "2a", 0, 0, 0], ["Ga", "2c", "1/3", "2/3", 0.25], ["O", "2b", 0, 0, 0.25], ["O", "4f", "1/3", "2/3", 0.0875]], "relaxed_in": "r²SCAN", "starting_structure": "a measured one from the Crystallography Open Database"}, "notes_on_the_results": {"notes": ["Band gap by G₀W₀: 3.65 eV, indirect, from a point near k = (0.22, 0.02, 0) to Γ. The least direct gap is 3.94 eV, at Γ. Here k is in the reciprocal axes of the conventional cell.", "In r²SCAN, G₀W₀'s two edge states lie 2.22 eV apart. With bare exact exchange in place of r²SCAN's exchange and correlation they would lie 11.3 eV apart, so screening takes back 7.7 eV. The quasiparticles' weights Z are 0.77 at the top and 0.84 at the bottom.", "Convergence: 128 k-points, with the screening and the empty bands cut off at 100 eV, give an unconverged 3.23 eV. Extrapolating the mesh, from 72 and 128 points, changes that by 0.00 eV. Extrapolating the basis, by runs with harder PAW files and cutoffs of up to 260 eV on a coarser mesh, and by a remainder that is fitted to higher cutoffs in small cells, changes it by +0.41 eV. An edge lies between the mesh's points, where the correction is interpolated. The numerical error is about ±0.08 eV, mostly from the basis.", "Spin–orbit coupling changes r²SCAN's gap by under 0.02 eV."], "on_the_method": {"caveats": ["An edge lies between the mesh's points, where the correction is interpolated. The numerical error is about ±0.08 eV, mostly from the basis."], "uncertainty_of_the_calculation": {"band gap": "0.08 eV"}}}, "run_times": {"this_calculation": ["G₀W₀@r²SCAN quasiparticle energies with their ground state, 5 runs (10 atoms): from 9 s (12 k-points, 305 bands, 100 eV screening cutoff) to 65 s (12 k-points, 1,155 bands, 260 eV screening cutoff) on 4 vCPUs, summing to 2.5 min.", "G₀W₀@r²SCAN quasiparticle energies with their ground state (10 atoms, 128 k-points, 305 bands, 100 eV screening cutoff): 14 s on 16 vCPUs (AMD EPYC).", "r²SCAN single point with band energies, 2 runs (10 atoms, 98 k-points): 3 s (bands at 1 k-point) and 11 s (bands at 26 k-points) on 4 vCPUs (AMD EPYC).", "r²SCAN+SOC single point with band energies (10 atoms, 98 k-points, with a search for the band edges over many further k-points): 9 s on 4 vCPUs (Intel Xeon 6975P-C).", "Together these used 15 vCPU-minutes."]}}